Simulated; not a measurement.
{"subject": "Diffusion of one Ga adatom on bare RuAl(110)", "series": ["Adatoms on bare RuAl(110), in which the adatom changes", "Ga adatoms on bare faces of compounds and semiconductors, in which the substrate changes"], "substrate": "The cell has Al₃₂Ru₃₂ and one adatom, in 11.91 × 10.31 Å at 125°, and is 21.8 Å high. The slab was cut from the bulk crystal, with 4 atomic layers. The lowest 2 are held at the bulk's places. Its lattice constants are r²SCAN+rVV10's. In r²SCAN+rVV10 this slab is slightly lower with weak magnetic moments, which may be an artefact of the functional. The clean slab was relaxed in each semilocal method, also from one random shake, which found nothing lower by over 0.02 eV.", "method": {"rev-vdW-DF2": "Plane-wave PAW in the DFT code, with a cutoff of 420 eV (the middle of a smooth one), 3 × 3 k-points centred on Γ, Gaussian smearing of 0.15 eV extrapolated to zero, and a dipole correction. Sites and saddles were run without spin, unless a test of each found a lower magnetic state. Each site and saddle is converged to 0.03 eV/Å on DFT's own forces, and each saddle's DFT curvature along its path is negative or nearly zero, unless a doubt says otherwise. Forces had an SCF tolerance of 1e-6 eV an atom, which is looser than the default. Each energy had the default, and the program's search for lower electronic states. In a magnetic slab that search keeps the order of the slab's moments.", "r²SCAN+rVV10": "Converged in the same way in the same cell, with a cutoff of 450 eV. Its points began at rev-vdW-DF2's, and it had no search of its own for other sites or paths.", "RPBE": "Converged in the same way in the same cell, with a cutoff of 420 eV. Its points began at rev-vdW-DF2's, and it had no search of its own for other sites or paths.", "search": "The learned potential PET-MAD-S v1.6.0 and then PET-OMat-S v1.0.0, corrected to this case's 18 rev-vdW-DF2 points, proposed the structures. From 9 unlike places it found 2 sites and traced 2 paths between sites. Exchange with the surface's atoms isn't covered. Every energy here is DFT's, but which sites a saddle joins, and the stability of each point in other directions, rest on that corrected potential.", "left_out": "The energies have no zero-point or thermal part, and no spin–orbit coupling. The cell is neutral, and the surface has no defects but those named."}, "known_errors": ["Against 87 measured barriers on flat faces, mostly of metals, r²SCAN+rVV10's median error is 26% (0.08 eV), more often too high than too low, which misses our mark of 20%. Between cases that share an adatom or a substrate and differ by over 0.1 eV, it has the right order in 169 of 186 pairs, with a mean error of 47% of the mean difference. The measurements have errors too, and those of different laboratories sometimes differ severalfold. Only 9 of them aren't on metals (Ge(001), Si(001), TiO2(110), graphene), and there the median error is 31% (0.09 eV), or 26% in PBEsol.", "Against 26 measured adsorption energies of metal atoms, nearly all on metals, r²SCAN+rVV10's median error is 26% (0.53 eV; always guessing the measured median gives 15%), and it binds too strongly in 21. That misses our mark of 10%.", "A harder search from other starts, begun on another potential, was made for 19 random cases of this sort (4 slower ones, on the less symmetric faces above all, had not ended, and may do worse). It changed 1 of 18 barriers by over 0.03 eV (+0.12 eV), and 3 more had a value in only one of the searches. Rearranged structures are only met by chance, and it met one over 0.1 eV below the usual search's lowest in 4 of those cases. In one its lowest site was 0.1 eV (3%) lower.", "Thicker or wider slabs of this sort weren't tried with an adatom."], "meanings": "An adsorption energy is from the clean slab and the free atom, and is negative where the atom binds. A barrier for hopping is the highest saddle on the lowest route that was found from the adatom's lowest site to a copy of it, less that site's energy. A structure counts as rearranged, and not as a site, if an atom of the slab has left its place, or if the adatom lies over 2 Å below where it would touch the slab from above (by covalent radii).", "doubts": ["Some of these results are doubtful; see the notes after them."], "energies_eV": {"barrier for hopping, in the easiest direction": {"rev-vdW-DF2": 0.51, "r²SCAN+rVV10": 0.627, "RPBE": 0.437}, "barrier for hopping, in any other direction": {"rev-vdW-DF2": 0.828, "r²SCAN+rVV10": 0.91, "RPBE": 0.747}, "adsorption energy": {"rev-vdW-DF2": -3.695, "r²SCAN+rVV10": -4.006, "RPBE": -3.166}}, "agreement_between_methods": ["The barrier for hopping spans 0.190 eV among these 3 methods, or 36% of their mean size.", "The adsorption energy spans 0.840 eV among these 3 methods, or 23% of their mean size.", "They agree on the sign of each energy that more than one of them gives."], "rates_per_second": {"about": "At 25, 100, 250 and 400 °C, for crossing one copy of that saddle from the site that its barrier counts from, by transition-state theory with no tunnelling or recrossing. Every method takes rev-vdW-DF2's prefactors, which treat the adatom alone, on a held slab, as a quantum harmonic oscillator. The prefactors haven't been checked against measurements, and an error of 0.1 eV in a barrier changes a rate 49-fold at 25 °C and 5.6-fold at 400 °C.", "hopping, in the easiest direction": {"prefactor": "7.4e12, 7.4e12, 7.3e12, 7.3e12 (from vibrations of 2.4, 3.5 and 5.2 THz at the site, and 1.1 and 5.4 THz across the saddle)", "rev-vdW-DF2": "1.8e4, 9.5e5, 9.0e7, 1.1e9", "r²SCAN+rVV10": "1.9e2, 2.5e4, 6.7e6, 1.5e8", "RPBE": "3.0e5, 9.2e6, 4.5e8, 3.9e9", "fastest_over_slowest": "1.6e3, 3.7e2, 68, 26"}, "hopping, in any other direction": {"prefactor": "4.1e12, 4.1e12, 4.1e12, 4.1e12 (from vibrations of 2.4, 3.5 and 5.2 THz at the site, and 2.6 and 4.2 THz across the saddle)", "rev-vdW-DF2": "4.2e-2, 2.7e1, 4.3e4, 2.6e6", "r²SCAN+rVV10": "1.7e-3, 2.1e0, 7.0e3, 6.2e5", "RPBE": "9.7e-1, 3.3e2, 2.6e5, 1.0e7", "fastest_over_slowest": "5.7e2, 1.6e2, 37, 17"}}, "routes_in_rev-vdW-DF2": {"barrier for hopping, in the easiest direction": "The route runs along [001]. On the corrected potential the route has 1 move, of 3.0 Å, and advances by (3.0, 0.0) Å.", "barrier for hopping, in any other direction": "The route runs across [001]. On the corrected potential the route has 2 moves, of 2.6 and 2.6 Å, and advances by (0.0, 4.2) Å."}, "sites_and_saddles_in_rev-vdW-DF2": {"lowest site": {"nearest_neighbours_A": "2 Ru at 2.46", "height_over_the_clean_slab's_outermost_atom_A": 1.92, "most_displaced_atom_of_the_slab": "Ru, by 0.07 Å", "adatom's_Bader_charge_e": 0.2, "adatom's_Hirshfeld_moment_muB": 0.0, "change_in_the_work_function_eV": -0.12, "atoms_around_the_adatom_A": "Ga 0.00 0.00 0.00; Ru -1.54 0.00 -1.92; Ru 1.54 0.00 -1.92; Al 0.00 -2.11 -1.97; Al 0.00 2.12 -1.97; Al 0.00 0.00 -4.03; Al 2.99 -2.11 -1.91; Al -2.99 -2.11 -1.91; Al 2.99 2.12 -1.91; Al -2.99 2.12 -1.91"}, "saddle of the hop in the easiest direction": {"energy_over_the_lowest_site_eV": 0.51, "nearest_neighbours_A": "1 Ru at 2.36", "height_over_the_clean_slab's_outermost_atom_A": 2.36, "most_displaced_atom_of_the_slab": "Ru, by 0.03 Å", "adatom's_Bader_charge_e": 0.33, "adatom's_Hirshfeld_moment_muB": 0.0, "change_in_the_work_function_eV": -0.38, "adatom's_rough_share_of_the_motion_along_the_path": 0.99, "atoms_around_the_adatom_A": "Ga 0.00 0.00 0.00; Ru 0.00 0.03 -2.36; Al 1.50 -2.07 -2.36; Al -1.50 -2.07 -2.36; Al 1.49 2.14 -2.36; Al -1.50 2.14 -2.36; Ru 2.98 0.04 -2.39; Ru -2.98 0.04 -2.39"}, "saddle of the hop in another direction": {"energy_over_the_lowest_site_eV": 0.828, "nearest_neighbours_A": "1 Ru at 2.53, 2 Al at 2.65", "height_over_the_clean_slab's_outermost_atom_A": 1.98, "most_displaced_atom_of_the_slab": "Al, by 0.15 Å", "adatom's_Bader_charge_e": 0.07, "adatom's_Hirshfeld_moment_muB": 0.0, "change_in_the_work_function_eV": -0.07, "adatom's_rough_share_of_the_motion_along_the_path": 0.86, "atoms_around_the_adatom_A": "Ga 0.00 0.00 0.00; Ru 0.00 1.67 -1.90; Al -1.61 -0.38 -2.08; Al 1.61 -0.38 -2.08; Ru 0.00 -2.39 -1.93; Ru -3.02 1.76 -2.01; Ru 3.02 1.76 -2.01; Ru 0.00 -0.37 -4.11"}, "other site 1": {"energy_over_the_lowest_site_eV": 0.806, "nearest_neighbours_A": "2 Al at 2.58, 2 Ru at 2.67", "height_over_the_clean_slab's_outermost_atom_A": 1.87, "most_displaced_atom_of_the_slab": "Al, by 0.20 Å", "adatom's_Bader_charge_e": 0.01, "adatom's_Hirshfeld_moment_muB": 0.0, "change_in_the_work_function_eV": -0.03, "atoms_around_the_adatom_A": "Ga 0.00 0.00 0.00; Al -1.65 0.00 -1.99; Al 1.65 0.00 -1.99; Ru 0.00 -1.99 -1.78; Ru 0.00 1.99 -1.78; Ru 0.00 0.00 -4.00; Ru 3.03 -2.14 -1.91; Ru 3.03 2.14 -1.91; Ru -3.03 2.14 -1.91; Ru -3.03 -2.14 -1.91"}}, "clean_surface": {"work_function_eV": {"rev-vdW-DF2": 4.91, "r²SCAN+rVV10": 4.83, "RPBE": 4.59}, "top_layer's_d_band_centre_from_the_Fermi_level_eV": {"rev-vdW-DF2": {"Ru": -0.86}}, "largest_Hirshfeld_moment_of_an_atom_muB": {"rev-vdW-DF2": 0.0, "r²SCAN+rVV10": 0.32, "RPBE": 0.0}}, "free_atom": {"moment_muB": {"rev-vdW-DF2": 1.0, "r²SCAN+rVV10": 1.0, "RPBE": 1.0}}, "notes_on_the_results": {"doubts": ["For the saddle of the hop in the easiest direction, the program warned in r²SCAN+rVV10 that a lower magnetic order may exist.", "For the lowest site and saddle of the hop in another direction, the program warned in r²SCAN+rVV10 that it couldn't confirm the electronic state as the lowest.", "The clean slab is magnetic in r²SCAN+rVV10 (up to 0.32 μB on an atom), but not in rev-vdW-DF2 and RPBE. That magnetism may be an error of the functional, which its values then carry."]}, "run_times": ["r²SCAN+rVV10 relaxation of a clean slab (64 atoms): 1,254 s on 16 vCPUs (AMD EPYC).", "rev-vdW-DF2 relaxation of a clean slab, 2 runs (64 atoms): 90 to 283 s each on 16 vCPUs (AMD EPYC).", "search for sites and paths on the learned potential PET-MAD-S v1.6.0 (65 atoms): 66 s on 8 vCPUs (AMD EPYC).", "rev-vdW-DF2 single points that steer the search in the DFT code, 2 runs (65 atoms): 14 to 18 s each on one H100.", "search for sites and paths on the learned potential PET-OMat-S v1.0.0, corrected to the DFT points so far, 3 runs (65 atoms): 95 to 146 s each on 8 vCPUs (AMD EPYC, Intel Xeon).", "rev-vdW-DF2 points that settle a minimum, and its search for lower states, in the DFT code, 2 runs (65 atoms): 27 to 31 s each on one H100.", "rev-vdW-DF2 points that settle a saddle, and its search for lower states, in the DFT code, 2 runs (65 atoms): 29 to 34 s each on one H100.", "rev-vdW-DF2 single point of a clean slab, with the search for lower states, in the DFT code (64 atoms): 183 s on 16 vCPUs (AMD EPYC).", "rev-vdW-DF2 states of a free atom in the DFT code (1 atoms): 117 s on 8 vCPUs (AMD EPYC).", "rev-vdW-DF2 single points for the adatom's vibrations in the DFT code, 3 runs (65 atoms): 18 to 19 s each on one H100.", "r²SCAN+rVV10 single point of a clean slab, with the search for lower states, in the DFT code (64 atoms): 363 s on 16 vCPUs (AMD EPYC).", "r²SCAN+rVV10 states of a free atom in the DFT code (1 atoms): 423 s on 8 vCPUs (Intel Xeon).", "r²SCAN+rVV10 points that settle a minimum, and its search for lower states, in the DFT code (65 atoms): 74 s on one H100.", "r²SCAN+rVV10 points that settle a saddle, and its search for lower states, in the DFT code, 2 runs (65 atoms): 87 to 88 s each on one H100.", "RPBE relaxation of a clean slab, 2 runs (64 atoms): 79 to 199 s each on 16 vCPUs (AMD EPYC).", "RPBE single point of a clean slab, with the search for lower states, in the DFT code (64 atoms): 186 s on 16 vCPUs (AMD EPYC).", "RPBE states of a free atom in the DFT code (1 atoms): 42 s on 8 vCPUs (AMD EPYC).", "RPBE points that settle a minimum, and its search for lower states, in the DFT code (65 atoms): 24 s on one H100.", "RPBE points that settle a saddle, and its search for lower states, in the DFT code, 2 runs (65 atoms): 22 to 35 s each on one H100."]}